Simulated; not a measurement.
{"formula": "SrB2O4", "space_group": "P2_1/c", "property": "electronic permittivity and Born charges", "method": {"name": "HSE06 perturbation theory, with the ions held, on the structure from r²SCAN", "program": "dft", "known_error": "In our tests of HSE06 on 19 crystals without moments, the electronic permittivity was typically 2% from the measured one, and at worst 35% too low."}, "notes": ["The indices and the reflectance, at normal incidence, hold well below the gap and above the vibrations, and the polarisability is by Clausius and Mossotti's relation. A single permittivity is a mean over directions, and the single index and the reflectance follow from the mean electronic permittivity. The principal indices are listed lowest first, and the birefringence is their spread.", "Tensors have x along a and y in the plane of a and b, and a Born tensor is that of the atom at its site's listed position, with a row for each direction of the field. An element's sites are numbered in the structure's order.", "The structure's stability wasn't tested in HSE06.", "The remaining notes are on the crystal's structure and ground state.", "The gap in r²SCAN is typically 20 to 30% too narrow, by our tests."], "structure": {"cell": {"a": 5.369, "b": 11.353, "c": 4.893, "beta": 108.97}, "sites": [["Sr", "4e", 0.1872, 0.1037, 0.3277], ["B", "4e", 0.2711, 0.7289, 0.8001], ["B", "4e", 0.4623, 0.5846, 0.5508], ["O", "4e", 0.1106, 0.7377, 0.9951], ["O", "4e", 0.2908, 0.0108, 0.8607], ["O", "4e", 0.3668, 0.6084, 0.7917], ["O", "4e", 0.4983, 0.69, 0.4071]], "relaxed_in": "r²SCAN", "starting_structure": "a guess, made by putting other elements into another crystal's structure, and relaxing or resizing it with learned potentials"}, "values": {"electronic_permittivity": 2.84, "refractive_index": 1.68, "principal_refractive_indices": [1.673, 1.688, 1.69], "birefringence": 0.016, "reflectance_below_the_gap": 0.065, "electronic_polarisability_Å3_per_formula_unit": 6.39, "electronic_permittivity_tensor": [[2.83, 0, -0.03], [0, 2.86, 0], [-0.03, 0, 2.83]], "born_charges_e": [{"site": "Sr", "mean": 2.53, "tensor": [[2.72, -0.18, 0.08], [-0.12, 2.41, -0.02], [0.08, 0, 2.46]]}, {"site": "B1", "mean": 2.38, "tensor": [[2.09, -0.18, -0.19], [0, 2.43, 0.21], [-0.18, 0.22, 2.63]]}, {"site": "B2", "mean": 2.23, "tensor": [[1.88, -0.21, -0.22], [-0.21, 2.78, 0.13], [-0.3, 0.02, 2.02]]}, {"site": "O1", "mean": -1.8, "tensor": [[-1.79, -0.11, 0.24], [-0.06, -1.33, -0.03], [0.28, -0.01, -2.29]]}, {"site": "O2", "mean": -1.79, "tensor": [[-1.79, -0.21, -0.26], [-0.21, -1.96, 0.24], [-0.25, 0.19, -1.61]]}, {"site": "O3", "mean": -1.79, "tensor": [[-1.53, 0.35, 0.27], [0.41, -2.09, -0.27], [0.32, -0.19, -1.74]]}, {"site": "O4", "mean": -1.77, "tensor": [[-1.59, 0.24, 0.09], [0.26, -2.25, 0.47], [0.05, 0.48, -1.46]]}]}, "measured": ["Measured on SrB2O4 (Pbcn): refractive index 1.66 (powder, at 589 nm, greatest principal value, grain immersion).", "Measured on SrB2O4 (Pbcn): refractive index 1.65 (powder, at 589 nm, middle principal value, grain immersion)."], "ground_state": {"method": "r²SCAN", "program": "dft", "energy_above_hull_meV_per_atom": 0, "magnetic_order": "none"}, "run_times": {"this_property": ["HSE06 single point (28 atoms, 10 k-points): 23 s on 16 vCPUs (Intel Xeon).", "HSE06 DFPT permittivity and Born charges with their ground state (28 atoms, 10 k-points, further k-points of its own for the field's response): 38 s on 16 vCPUs (AMD EPYC).", "Together these used 16 vCPU-minutes."]}}